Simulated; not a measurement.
{"formula": "TlCuPuBr6", "space_group": "C2/c", "property": "magnetic ordering temperature, exchange couplings and magnons", "method": {"name": "r²SCAN+U+rVV10 (U = 3 eV on Cu) fit to collinear orders' energies, with a classical Monte Carlo", "program": "The DFT code and UppASD 6.0.2", "known_error": "Our tests had too few crystals with such spins to give its error."}, "notes": ["The couplings are from the energies of collinear orders, with the relaxed crystal held. 12 runs were made, in cells of up to 72 atoms. The k-meshes have 12 to 20 points.", "The Curie–Weiss temperature is much rougher than an ordering temperature, and can have the wrong sign where couplings compete.", "With the same couplings, quantum spins S would have mean-field and Curie–Weiss temperatures (S + 1)/S times as large as these classical ones.", "With a U the couplings and magnons may still be too strong. Classical spins order too low, which can hide that in the temperature.", "The remaining notes are on the crystal's structure and ground state.", "A partly filled 5f shell has several states in r²SCAN, and a calculation can end in one that is up to 0.1 eV per atom above the lowest, with another gap and another ranking of the magnetic orders. An order of the 5f electrons can distort a crystal far more here than it really does: in our tests it strained a cubic one by 3.5%.", "r²SCAN puts the filled 5f levels of plutonium too high and the empty ones too low, so the real gap may be much wider than r²SCAN's, as it was by 1.5 to 2 eV in our tests of three dioxides.", "The ground state's two gaps alone don't show whether spin–orbit coupling has inverted the bands.", "r²SCAN+U+rVV10 can choose the wrong magnetic order, or give one to a crystal that really has none."], "caution": "Some of these results are doubtful; see the notes after them.", "structure": {"cell": {"a": 6.818, "b": 12.408, "c": 13.957, "beta": 91.95}, "sites": [["Tl", "4a", 0, 0, 0], ["Cu", "4e", 0, 0.3293, 0.25], ["Pu", "4e", 0, 0.666, 0.25], ["Br", "8f", 0.1373, 0.4966, 0.1407], ["Br", "8f", 0.1717, 0.1932, 0.1285], ["Br", "8f", 0.1912, 0.1787, 0.6419]], "relaxed_in": "r²SCAN+U+rVV10 (U = 3 eV on Cu)", "starting_structure": "a calculated one from the Alexandria database"}, "values": {"neel_temperature_K": null}, "ground_state": {"method": "r²SCAN+U+rVV10", "program": "dft", "energy_above_hull_meV_per_atom": 66, "magnetic_order": "antiferromagnetic"}, "notes_on_the_results": {"notes": ["The fit is too poor for any of the figures below to be given as a value. Such a misfit comes from couplings of more than two spins, from orbitals that are filled differently in different orders, or from longer couplings than could be fitted.", "They are fitted to E = −Σ J e·e over pairs of unit vectors, so a positive J favours parallel spins. There are 5 couplings, out to 8.1 Å, which take in those of longer bonds. Of the couplings, 4 are too small to tell from none, and taken as none. The fit misses the energies by 8.4 meV per spin, where those energies span 31 meV per spin. The spins are Pu 4.0 μB, by the orders' net moments. Spin–orbit coupling is left out, and the functional describes the f moments of Pu badly, so what follows may be far from the truth.", "The chief couplings in meV, each with the first atom's number of such neighbours: Pu–Pu +5.61 (2 at 6.82 Å).", "All of one atom's couplings add up to: Pu +11.2 meV.", "In the model this order is stable against every small turn, so no spiral, canting or other order lies lower.", "In a classical Monte Carlo (UppASD) it orders at 0.81 K, against 43 K in mean field. Its couplings of over a twentieth of the strongest join the spins only into chains. The Monte Carlo's figure then rests on what little holds the order together, and on the shape of the sample that was simulated, so it isn't given as a value. Whether and where the real crystal orders would also depend on quantum fluctuations and on the anisotropy, which is left out. The Curie–Weiss temperature is +43 K for these classical spins.", "Magnons, by UppASD's linear spin-wave theory without anisotropy: their band is 11 meV wide, and a softer mode lies below the long waves, so no speed is given for them.", "The remaining notes are on the crystal's structure and ground state.", "The crystal's relaxation began in space group P-31c with 18 atoms in the primitive cell, and didn't keep that symmetry.", "The ground state's moments on plutonium are the spins alone, without the orbital moments that spin–orbit coupling brings. The real moments on plutonium, and their order, may be quite different, or they may vanish."]}, "run_times": {"this_property": ["r²SCAN+U+rVV10 single point, 8 runs (spin-polarised): from 82 s (36 atoms, 20 k-points) to 16 min (72 atoms, 12 k-points) on 16 vCPUs, summing to 55 min.", "r²SCAN+U+rVV10 single point, 4 runs (72 atoms, spin-polarised): from 2.8 min (15 k-points) to 57 min (12 k-points) on 32 vCPUs, summing to 2.0 h.", "r²SCAN+U+rVV10 single point, with its SCF unconverged, 3 runs (72 atoms, 12 k-points, spin-polarised): 8.5 to 18 min each on 16 vCPUs, summing to 36 min.", "UppASD, classical Heisenberg Monte Carlo temperature scan with the model's ground state and spin waves (4 spins and 4 couplings per cell, supercells of some thousands of spins): 25 s on 16 vCPUs (AMD EPYC).", "Together these used 88 vCPU-hours."]}}